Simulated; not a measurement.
{"formula": "Rb2KRuO4", "space_group": "C2", "property": "Bader charges", "method": {"name": "r²SCAN, with Bader's analysis of the density", "program": "our DFT code", "known_error": "In our tests on over 100 crystals, our DFT code's and VASP's mean charges of an element differed by 0.01 e in the median, and by about 0.3 e at most, in perchlorates, where our DFT code's match a calculation with all the electrons."}, "notes": ["A Bader charge is not an oxidation state: in a salt it's usually smaller, and in an alloy it also counts how the atoms share the space.", "Our own script averages the atoms' charges, and gives any maximum of the density on a bond between two like atoms of a non-metal or metalloid to those atoms.", "The remaining notes are on the crystal's structure and ground state.", "r²SCAN can choose the wrong magnetic order, or give one to a crystal that really has none."], "caution": "The crystal's structure or ground state is in some doubt; see the notes after the results.", "structure": {"cell": {"a": 8.476, "b": 7.31, "c": 6.652, "beta": 129.41}, "sites": [["Rb", "2a", 0, 0, 0], ["Rb", "2b", 0, 0.7882, 0.5], ["K", "2a", 0, 0.5006, 0], ["Ru", "2b", 0, 0.3059, 0.5], ["O", "4c", 0.173, 0.2078, 0.8273], ["O", "4c", 0.176, 0.4357, 0.4839]], "relaxed_in": "r²SCAN", "starting_structure": "a calculated one from the Alexandria database"}, "values": {"mean_charges_e": {"Rb": 0.85, "K": 0.84, "Ru": 1.79, "O": -1.08}, "mean_basin_volumes_Å3": {"Rb": 26.3, "K": 20.0, "Ru": 14.6, "O": 18.0}}, "ground_state": {"method": "r²SCAN", "program": "our DFT code", "energy_above_hull_meV_per_atom": 45, "magnetic_order": "antiferromagnetic"}, "notes_on_the_results": {"notes": ["The remaining notes are on the crystal's structure and ground state.", "The crystal's relaxation began in space group I-4 with 8 atoms in the primitive cell, and didn't keep that symmetry.", "Without a U, the gap in r²SCAN of a compound with moments on an open d shell can be several times too narrow.", "The ground state leaves out spin–orbit coupling, which is strong on Ru, and can change or remove the moments, and with them the order and any gap."]}, "run_times": {"this_property": ["Our DFT code, r²SCAN single point with Bader charges (16 atoms, 147 k-points, spin-polarised): 22 s on 16 vCPUs (AMD EPYC)."]}}